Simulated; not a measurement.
{"formula": "MgZnO2", "space_group": "Pmc2_1", "property": "Pockels effect", "method": {"name": "r²SCAN perturbation theory for χ⁽²⁾, the Raman tensors, the Born charges and the vibrations at Γ, in a clamped cell at 0 K and at low optical frequency", "program": "The DFT code, with our own scripts for combining those by Veithen, Gonze and Ghosez's formula", "known_error": "In our tests on ten bulk crystals with gaps over 1.5 eV in r²SCAN, a main entry was typically 16% from the measured one and 0.6 to 1.3 times it, but three or four times off against films of AlN and GaN, and other entries were rougher."}, "notes": ["r is in Voigt's notation, with x, y and z along a, b and c. Symmetry gives the entries that aren't listed, and all change sign in the inverted crystal.", "Each largest value is over all polarisations of the light and directions of the field. The field's sense, which isn't given, is the one that makes r positive, and its parts' signs follow that.", "A field E changes the refractive index n by −n³rE/2.", "r²SCAN can make the gap of an oxide of Zn far too narrow and the electrons' response too large, as in our tests it made ZnO's d₃₃ three times what Zu et al. (arXiv:2304.14532) measured.", "The remaining notes are on the crystal's structure and ground state.", "The gap in r²SCAN is typically 20 to 30% too narrow, by our tests."], "values": {"largest_r_pm_per_V": 3.33, "largest_n3r_pm_per_V": 21.2, "largest_n3r_over_the_permittivity_along_the_field_pm_per_V": 2.76, "of_the_largest_r": {"light_polarised": "along c", "field": "along c", "electrons_part_pm_per_V": 1.99, "ions_part_pm_per_V": 1.35, "clamped_permittivity_along_the_field": 7.68, "vibrations_that_give_most": [{"frequency_cm-1": 429, "part_pm_per_V": 1.16, "kinetic_energy": "72% on O and 23% on Mg"}]}, "r_pm_per_V": {"r33": -3.33, "r23": 1.37, "r13": 1.16, "r42": 1.09, "r51": 1.03}, "electrons_parts_pm_per_V": {"r33": -1.99, "r23": 0.6, "r13": 0.59, "r42": 0.58, "r51": 0.59}, "ions_parts_pm_per_V": {"r33": -1.35, "r23": 0.77, "r13": 0.56, "r42": 0.51, "r51": 0.44}, "refractive_indices_for_light_polarised": {"along a": 1.848, "along b": 1.822, "along c": 1.852}}, "structure": {"cell": {"a": 3.265, "b": 5.614, "c": 5.153}, "sites": [["Mg", "2a", 0, 0.1706, 0], ["Zn", "2b", 0.5, 0.3329, 0.5002], ["O", "2a", 0, 0.1638, 0.6163], ["O", "2b", 0.5, 0.3324, 0.1146]], "relaxed_in": "r²SCAN", "starting_structure": "an ordered model of a disordered alloy, made by putting other elements into a structure from the Materials Project or the Crystallography Open Database and relaxing it with the learned potential PET-OMat"}, "ground_state": {"method": "r²SCAN", "program": "dft", "energy_above_hull_meV_per_atom": 51, "magnetic_order": "none"}, "notes_on_the_results": {"notes": ["The electrons' response keeps r²SCAN's own gap, which is about 2.7 eV on its k-mesh, though a mesh can miss the band edges. The cell is clamped, as above its acoustic resonances, so the part that a piezoelectric strain adds is left out.", "The product n³r is largest for about the same light and field as r.", "The ratio of n³r to the clamped permittivity along the field is largest for about the same light and field as r."]}, "run_times": {"this_property": ["r²SCAN DFPT Raman tensors and χ⁽²⁾ with their ground state (8 atoms, 140 k-points, 324-point k-mesh for the density and further k-points of its own for the field's response): 32 s on 16 vCPUs (AMD EPYC).", "r²SCAN DFPT Γ-point phonons, permittivity and Born charges with their ground state (8 atoms, 160 k-points, further k-points of its own for the field's response): 16 s on 16 vCPUs (AMD EPYC).", "Together these used 13 vCPU-minutes."]}}